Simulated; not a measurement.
{"material": "amorphous Zr₃₅Te₆₅ oxide", "nominal_atomic_percent": {"O": 66.67, "Te": 21.67, "Zr": 11.67}, "how_its_cells_were_made": "The learned potential PET-MAD-S 1.6 cooled 6 melts of about 102 atoms (starting temperature 3300 to 4200 K) at 72 to 93 K/ps, with its pressure corrected to DFT's, to 45% of their starting temperature, and then to 300 K in a few ps. VASP, in r²SCAN+rVV10 without spin, then relaxed each glass's atoms and volume at 0 K. Springs kept the hot anions from pairing. So fast a quench leaves more disorder than a real glass has, and the composition may really crystallise or unmix.", "cell": "Number 4 of 6. One cell's values scatter about the glass's.", "atoms_in_the_cell": {"O": 66, "Te": 22, "Zr": 11}, "structure": {"method": "A learned potential's quench, last relaxed in r²SCAN+rVV10 by our DFT code.", "cubic_cell_side_angstrom": 11.522, "positions_angstrom": {"O": [[7.85, 7.92, 3.28], [0.98, 11.37, 1.55], [1.1, 8.57, 10.75], [2.5, 3.58, 6.52], [11.04, 4.35, 2.63], [3.06, 10.35, 11.51], [7.76, 11.18, 9.41], [3.76, 10.6, 3.08], [10.44, 3.91, 9.12], [10.98, 6.91, 9.47], [4.06, 2.17, 9.05], [2.71, 1.42, 3.95], [4.21, 7.87, 7.11], [4.07, 4.95, 9.96], [3.61, 0.98, 6.55], [11.22, 8.17, 3.77], [8.49, 0.96, 6.72], [7.88, 10.39, 4.61], [8.18, 5.42, 8.94], [2.23, 3.5, 1.97], [11.07, 3.3, 6.53], [6.53, 8.15, 5.59], [6.11, 3.18, 11.12], [8.8, 7.09, 11.2], [7.72, 5.56, 1.68], [11.39, 6.31, 0.73], [1.57, 8.63, 2.08], [2.4, 8.01, 4.77], [3.93, 5.3, 7.51], [1.38, 2.37, 8.36], [1.12, 10.56, 4.34], [9.64, 5.27, 6.64], [1.49, 0.97, 10.74], [10.38, 9.99, 10.4], [1.51, 7.95, 7.45], [10.5, 11.2, 6.01], [4.62, 10.68, 8.39], [4.65, 10.11, 5.57], [1.42, 4.04, 10.34], [9.2, 2.08, 1.69], [10.23, 9.09, 1.34], [5.69, 10.28, 1.19], [4.22, 8.04, 1.99], [10.11, 11.43, 3.27], [0.77, 5.97, 5.2], [1.02, 3.26, 4.44], [11.03, 0.52, 8.86], [8.34, 9.5, 7.11], [6.14, 3.95, 4.33], [2.57, 6.11, 0.6], [1.34, 5.54, 7.86], [11.0, 9.61, 7.97], [6.4, 6.04, 10.75], [9.86, 2.6, 4.22], [11.41, 2.92, 0.49], [1.83, 10.66, 6.73], [6.05, 3.82, 8.35], [9.13, 5.65, 4.15], [6.52, 5.52, 6.47], [4.29, 7.5, 10.85], [4.71, 2.47, 2.59], [4.16, 5.93, 4.86], [7.12, 1.44, 3.87], [7.66, 0.16, 0.54], [5.36, 0.53, 10.7], [9.45, 1.78, 10.48]], "Te": [[2.53, 0.47, 0.72], [9.02, 4.04, 7.9], [3.24, 0.45, 8.3], [6.0, 5.87, 4.69], [1.13, 2.31, 6.28], [6.02, 2.19, 9.6], [0.43, 10.4, 9.46], [5.21, 9.42, 2.77], [9.47, 0.63, 0.41], [3.03, 3.24, 3.65], [6.54, 10.59, 10.85], [10.96, 2.43, 2.57], [8.11, 5.36, 11.11], [8.34, 8.73, 5.31], [4.52, 5.79, 0.09], [1.32, 7.22, 3.45], [11.46, 6.87, 7.72], [5.44, 9.28, 7.03], [9.04, 6.66, 2.56], [0.3, 9.79, 6.01], [5.66, 5.65, 8.28], [6.53, 2.84, 2.8]], "Zr": [[3.02, 11.19, 4.92], [10.77, 4.58, 4.9], [11.39, 10.03, 2.62], [2.72, 6.61, 6.36], [10.7, 7.94, 11.28], [2.73, 8.37, 0.37], [2.6, 4.06, 8.65], [0.99, 4.72, 0.73], [8.89, 0.68, 4.74], [9.17, 11.14, 7.95], [11.52, 2.4, 10.01]]}}, "density": {"method": "The volume that VASP's r²SCAN+rVV10 gave after the learned potential's quench.", "known_error": "It was 4% from the measured density (root mean square) in 45 oxide glasses and dense films.", "g_per_cm3": 5.28}, "thermal_conductivity": {"method": "Calculated by the harmonic theory of Allen and Feldman, in r²SCAN+rVV10 without spin, by our plane-wave PAW DFT code. That relaxed the cell's atoms again at its volume, to 0.003 eV/Å, and found its force constants by perturbation theory, at 500 eV and Γ. They were interpolated to 4×4×4 wavevectors, with the long-ranged forces of the Born charges. A mode's diffusivity sums its couplings to the others by the heat flux, and we gave that sum's delta function a Gaussian's standard deviation of 0.97 meV, which is four spacings of the lower half of the modes. The modes have Bose–Einstein statistics, and the structure is frozen at every temperature. Anharmonicity, the long free paths of sound waves, any electrons' heat and a film's interfaces are left out.", "known_error": "It usually reads low, and it failed its check on films. For about 55 bulk oxide glasses at room temperature, it gave a median 0.8 of the measured value, and 0.65 to 1.1 for eight in ten. About a quarter of those were measured as diffusivities, which we multiplied by our own heat capacities. For 19 oxide and nitride films the median was 0.8 too, but that range was 0.5 to 1.6, and it predicted the changes between one laboratory's films no better than assuming none. In–Zn and In–Ga–Zn oxides read 0.45 to 0.75, and no oxide of Hf or Zr could be checked. Other temperatures are nearly unchecked, and the cold values can be much lower still, as Si₃N₄'s was at 100 K.", "at_300_k_w_per_m_k": 0.599, "along_x_y_and_z_at_300_k_w_per_m_k": [0.549, 0.586, 0.662], "by_temperature_w_per_m_k": {"100 K": 0.323, "150 K": 0.429, "200 K": 0.505, "250 K": 0.56, "300 K": 0.599, "400 K": 0.65, "500 K": 0.679, "600 K": 0.697}}, "dielectric_response": {"method": "Perturbation theory in r²SCAN+rVV10 by our DFT code, on a shifted 2×2×2 mesh, with the ions' part from the harmonic modes at Γ. One soft mode can dominate that part in a cell.", "known_error": "These weren't themselves checked against measurements. In 356 oxide cells both constants were a median 2% above those of a method in VASP, whose static constant erred by about 25% against measured oxides. That one was 1.6 to 1.8 times too high for five of nine films with much La or Zr, and only 0.4 to 0.6 of the four highest measured constants, those of Nb₂O₅, SrTa₂O₆, LaLuO₃ and a bismuth borate.", "electronic_dielectric_constant": 4.38, "static_dielectric_constant": 19.0, "mean_born_charges_e": {"O": -2.3, "Te": 4.19, "Zr": 5.43}}, "run_times": ["r²SCAN+rVV10 relaxation, perturbation theory with a field and Allen–Feldman sums in our DFT code (99 atoms): 722 s on 16 vCPUs (AMD EPYC)."]}